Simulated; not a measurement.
{"formula": "ZnMn2GaO6", "space_group": "P1", "property": "relaxed structure and formation energy", "method": {"name": "r²SCAN+U (U = 1.7 eV on Mn)", "program": "dft", "known_error": "On oxides and halides with a U in our tests, it missed measured formation enthalpies by 0.03 eV per atom and volumes by 1% on average. Its competing phases and elements may have used one too. Put on one zero, their energies agreed within 0.13 meV per atom in nine of ten, but about one magnetic run in fifty ended in another state."}, "notes": ["A learned potential took the relaxation's first steps, and DFT finished it. No distortion of lower symmetry was looked for, except any that an order of spins or orbitals brings, so the crystal may be unstable against one.", "The hull is built from a list of measured and predicted phases of these elements, in the same method. Most of those were relaxed by a learned potential and then loosely by DFT, which in a few left the potential's cell as it was.", "The energies of the metals with a U, and of O₂, F₂ and Cl₂, each have a shift that is fitted to measured formation enthalpies.", "A label such as Mn1 counts that element's sites, in the structure's order.", "The formation energy is relative to hcp Zn, Mn's fitted energy, α-Ga and O₂'s fitted energy.", "Our list of phases has no other structure of this formula, so none was compared.", "In our tests on oxides, the gap in r²SCAN with a U missed measured ones by 0.5 eV on average, and was about as often too wide as too narrow.", "r²SCAN+U can choose the wrong magnetic order, or give one to a crystal that really has none."], "caution": "Some of these results are doubtful; see the notes after them.", "values": {"formation_energy_eV_per_atom": -1.918, "energy_above_hull_meV_per_atom": 56, "band_gap_eV": 0.1, "gap_is_direct": false, "least_direct_gap_eV": 0.41, "density_g_per_cm3": 5.75, "volume_Å3_per_atom": 9.85, "magnetic_order": "ferromagnetic", "kind_of_order_is_decided_in_this_method": true, "net_moment_μB_per_formula_unit": 7.0, "dimensions_of_bonding": 3, "is_polar": true, "nearest_neighbours_Å": {"Mn–O": 1.88, "Ga–O": 1.9, "Zn–O": 1.96}, "neighbours": {"Zn": "6 O at 1.96 to 2.49 Å [ZnO₆ octahedron, uneven bonds, angles 69 to 111°]", "Mn1": "6 O at 1.91 to 2.25 Å [MnO₆ octahedron, uneven bonds, angles 77 to 100°]", "Mn2": "6 O at 1.88 to 1.94 Å [MnO₆ octahedron, angles 84 to 98°]", "Ga": "6 O at 1.90 to 2.11 Å [GaO₆ octahedron, uneven bonds, angles 76 to 106°]", "O1, O3 and O6": "2 Mn at 1.91 to 2.12 Å, 1 Zn at 1.98 to 2.17 Å and 1 Ga at 1.90 to 2.11 Å", "O2 and O4": "2 Mn at 1.91 to 1.94 Å, 1 Ga at 1.93 to 1.94 Å and 1 Zn at 2.27 to 2.49 Å", "O5": "2 Mn at 1.88 and 2.25 Å, 1 Zn at 1.96 Å and 1 Ga at 2.01 Å"}, "shortest_distances_of_other_pairs_Å": {"Mn–Ga": 2.8, "Zn–Mn": 2.9, "Zn–Ga": 3.49, "Mn–Mn": 3.54}, "lowest_mixture_of_other_formulas": [{"formula": "ZnGa2O4", "space_group": "Fd-3m", "share_of_atoms": 0.35, "formation_energy_eV_per_atom": -2.097, "structure_is_from": "the Materials Project"}, {"formula": "Mn5O8", "space_group": "C2/m", "share_of_atoms": 0.325, "formation_energy_eV_per_atom": -1.976, "structure_is_from": "the Materials Project"}, {"formula": "Zn2Mn3O8", "space_group": "Pmn2_1", "share_of_atoms": 0.325, "formation_energy_eV_per_atom": -1.84, "structure_is_by_analogy": true}], "energy_above_that_mixture_meV_per_atom": 56}, "structure": {"cell": {"a": 4.926, "b": 5.023, "c": 5.25, "alpha": 116.25, "beta": 89.98, "gamma": 118.61}, "sites": [["Zn", "1a", 0, 0, 0], ["Mn", "1a", 0.2701, 0.5363, 0.8354], ["Mn", "1a", 0.7782, 0.5542, 0.3584], ["Ga", "1a", 0.4775, 0.9546, 0.4499], ["O", "1a", 0.0602, 0.7175, 0.1374], ["O", "1a", 0.1692, 0.7248, 0.6263], ["O", "1a", 0.4066, 0.4644, 0.1389], ["O", "1a", 0.5422, 0.4151, 0.6179], ["O", "1a", 0.6732, 0.0879, 0.1572], ["O", "1a", 0.8593, 0.0189, 0.6206]], "relaxed_in": "r²SCAN+U (U = 1.7 eV on Mn)", "before_relaxation": {"source": "a calculated one from the Alexandria database", "space_group": "P1", "cell": {"a": 5.019, "b": 5.102, "c": 5.346, "alpha": 116.42, "beta": 90, "gamma": 118.73}, "sites": [["Zn", "1a", 0, 0, 0], ["Mn", "1a", 0.2738, 0.5404, 0.8375], ["Mn", "1a", 0.7804, 0.5563, 0.3588], ["Ga", "1a", 0.4808, 0.9575, 0.4529], ["O", "1a", 0.0644, 0.7219, 0.1394], ["O", "1a", 0.1727, 0.7296, 0.6285], ["O", "1a", 0.4063, 0.467, 0.1417], ["O", "1a", 0.5479, 0.4191, 0.6216], ["O", "1a", 0.6717, 0.0839, 0.156], ["O", "1a", 0.8633, 0.0246, 0.6229]]}}, "notes_on_the_results": {"notes": ["Through its 6 O, Zn shares a face with 1 Mn, edges with 3 Mn, and corners with 3 Mn and 6 Ga. Through its 6 O, Mn1 shares a face with 1 Ga, edges with 3 Zn, and corners with 6 Mn (Mn–O–Mn 132 to 142°) and 3 Ga. Through its 6 O, Mn2 shares a face with 1 Zn, edges with 3 Ga, and corners with 3 Zn and 6 Mn (Mn–O–Mn 132 to 142°). Through its 6 O, Ga shares a face with 1 Mn, edges with 3 Mn, and corners with 6 Zn and 3 Mn.", "The gap depends on the magnetic order: on the k-points of the final runs in r²SCAN+U, an order with opposed spins at +9.2 meV per Mn has a gap about 0.5 eV wider than the given order's.", "Occupations of the d shells' natural orbitals, out of 1 for each spin, with U = 1.7 eV on Mn: Mn1, majority 0.99 × 3, 0.95, 0.48 and minority 0.24, 0.15, 0.08, 0.06 × 2; Mn2, majority 0.99 × 3, 0.55, 0.52 and minority 0.30, 0.29, 0.11 × 2, 0.10.", "The electrons with a U may settle in several states, and this is the lowest that a search found in this cell.", "The band gap is indirect, from the zone-boundary point k = (0, 0.5, −0.5) to the zone-boundary point k = (0, 0.5, 0). Both edges of the gap belong to the majority spin. The least direct gap within one spin lies at a point near k = (0.05, −0.39, 0.14). Here k is in the reciprocal axes of the conventional cell."]}, "run_times": {"relaxation_and_ground_state": ["The learned potential PET-OMat, first guess at the structure, which DFT may not use (10 atoms): 10 s on 4 vCPUs (AMD EPYC).", "r²SCAN+U single point, 12 runs (10 atoms, spin-polarised): from 11 s (48 k-points, light settings) to 35 s (5×5×5 k-mesh) on 4 vCPUs (AMD EPYC), summing to 4.2 min.", "r²SCAN+U single point, 24 runs (spin-polarised): from 11 s (10 atoms, 210 k-points, light settings) to 36 s (20 atoms, 192 k-points) on 16 vCPUs (AMD EPYC), summing to 7.0 min.", "r²SCAN+U search for the lowest filling of the orbitals, 2 runs (10 atoms, 3×3×3 k-mesh, spin-polarised, light settings): 11 to 23 s each on 4 vCPUs (AMD EPYC).", "r²SCAN+U relaxation, 3 runs (spin-polarised): from 29 s (10 atoms, 210 k-points, 7 steps) to 52 s (10 atoms, 432 k-points, 6 steps) on 16 vCPUs (AMD EPYC), summing to 2.0 min.", "r²SCAN+U single point with band energies, 3 runs (10 atoms, 384 k-points, spin-polarised): from 21 s (bands at 59 k-points) to 55 s (bands at 654 k-points) on 16 vCPUs (AMD EPYC), summing to 99 s.", "Together these used 3.2 vCPU-hours."]}}